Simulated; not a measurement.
{"formula": "Ca2AgIn8", "space_group": "P4/mmm", "property": "orbital make-up of the electronic states", "method": {"name": "r²SCAN, with Löwdin's projections of the states", "program": "our DFT code", "known_error": "In our tests on 61 crystals, our DFT code and VASP agreed within 0.05 eV on a centre and 1 point on a share nine times in ten, but another choice of orbitals often changes a share by 10 to 60% of itself, and typically moves a centre by 0.1 eV, or by 0.3 for an early metal's d and 0.7 for a metal's p."}, "notes": ["Our DFT code projects the states on free atoms' orbitals, made orthogonal by Löwdin's method, and our own script averages over energy, so counts and shares are approximate.", "A shell's centre is the mean energy of the middle 80% of its filled states, over all its element's atoms, and its marks are the means around their 10% and 90% points. Its count includes its share of the bonds, so a formally empty shell has one too.", "Energies are from the Fermi level, and states are counted down to −12 eV, or −17 for In 5s and In 5p. A shell may have gaps between its marks, so its centre is a mean and needn't be a level. Weight in a distant band can pull a mark far out, and the centre too.", "Densities of states are of both spins, and are converged to about 5%, except beside narrow peaks and in dips. Those at the Fermi level are averaged over about 0.1 eV, so beside a steep edge they take in its tail.", "The rest of the states lies in shells that aren't named, such as most elements' outer s, or in no orbital, as between the atoms. Most metals' empty p shells aren't projected on, so their neighbours' counts and shares take in part of that weight.", "The empty d shell of Ca is projected on for the shares, and not for the counts.", "The d shell of Ca is wide enough to take in part of the neighbours' states, so its weight at the Fermi level can be too high.", "These states are calculated without spin–orbit coupling, which would split In 5p."], "values": {"filled_shells": {"Ag 4d": {"electrons_per_atom": 9.7, "centre_eV": -5.7, "lower_mark_eV": -6.4, "upper_mark_eV": -4.8}, "In 5s": {"electrons_per_atom": 1.3, "centre_eV": -5.24, "lower_mark_eV": -8.2, "upper_mark_eV": -1.5}, "In 5p": {"electrons_per_atom": 2.1, "centre_eV": -2.91, "lower_mark_eV": -7.0, "upper_mark_eV": -0.5}}, "states_at_the_fermi_level_per_eV_per_atom": 0.47, "mean_states_per_eV_per_atom_in_ranges_from_the_fermi_level": {"−1.5 to 0 eV": 0.43, "−0.3 to 0 eV": 0.4, "0 to 0.3 eV": 0.41, "0 to 1.5 eV": 0.41}, "shares_at_the_fermi_level_percent": {"In 5p": 60, "In 5s": 18, "Ca 3d": 17, "Ag 4d": 2, "the rest": 4}, "states_at_the_fermi_level_per_eV_per_atom_of_its_element": {"Ca 3d": 0.43, "Ag 4d": 0.085, "In 5s": 0.12, "In 5p": 0.38}}, "structure": {"cell": {"a": 4.778, "c": 12.192}, "sites": [["Ca", "2g", 0, 0, 0.3136], ["Ag", "1a", 0, 0, 0], ["In", "2e", 0, 0.5, 0.5], ["In", "2h", 0.5, 0.5, 0.3073], ["In", "4i", 0, 0.5, 0.1304]], "relaxed_in": "r²SCAN", "starting_structure": "a calculated one from the Alexandria database"}, "ground_state": {"method": "r²SCAN", "program": "our DFT code", "energy_above_hull_meV_per_atom": 24, "magnetic_order": "none"}, "notes_on_the_results": {"notes": ["Within 1.5 eV of the Fermi level the density of states, per eV and atom and averaged over about 0.1 eV, is highest (0.52) at +1.00 eV. Within 1.5 eV of the Fermi level it is lowest (0.34) at the upper end of that range."]}, "run_times": {"this_property": ["Our DFT code, r²SCAN single point with density of states, 2 runs (11 atoms, 192 k-points, 1,176-point k-mesh for the density of states): 22 to 23 s each on 16 vCPUs (AMD EPYC).", "Of these, the runs added for the analysis of the shells (methods run: r²SCAN) used 5.9 vCPU-minutes.", "Of these, the runs added for the analysis of the Fermi level (methods run: r²SCAN) used 6.1 vCPU-minutes.", "A calculation may also rest on runs that weren't added for it."]}}